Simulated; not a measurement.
{"formula": "Zn2TaN3", "space_group": "Cmc2_1", "property": "doping limits", "method": {"name": "r²SCAN supercells of the charged native defects, at one k-point, corrected for their size, and set against HSE06's band edges", "program": "VASP 6.6.1, with our DFT code for the band edges and the permittivity, and pydefect 0.10.1 for the correction", "known_error": "Where two crystals' limits differed by 0.75 eV or more, the one with the lower value had reached the higher measured carrier density in 26 of 26 p-type pairs, mostly against three oxides, and 36 of 47 n-type ones, and in wide gaps the limits can be too hopeful by 0.7 eV or more."}, "notes": ["The limits are from vacancies of Zn, Ta and N; interstitial Zn, Ta and N; the antisites N on Zn, N on Ta, Zn on N, Ta on N, Ta on Zn and Zn on Ta. Net charges are in brackets, with any spin. With its electrons paired, each is taken at its usual charges, or, if it has none, at growing charges of both signs, up to one that is too great for it, and beyond 4 only as far as its ions' full charges lead. Unpaired electrons are tried where one of those states has a level for them. A listed state needn't be the defect's stable one anywhere in the gap, and at a high charge may include carriers that the host traps beside it. The supercell has 72 atoms, and its images lie 9.8 Å apart. There, at one mean-value k-point, away from Γ, VASP relaxed 123 defect structures with PBEsol, and then, with r²SCAN, each defect's best at each charge that it held. A relaxation stops, often at its first step in the second functional, once it is predicted to gain under 4 meV more in the first or 8 meV in the second, and that gain is counted. One that runs out of steps may have up to 50 meV left. The size correction (after Kumagai and Oba) uses a static permittivity of 11.3 to 12.6 by axis.", "A limit is the Fermi level at which the first of these native defects costs nothing, and says nothing of whether a dopant dissolves or is shallow.", "The remaining notes are on the crystal's structure and ground state.", "The gap in r²SCAN is typically 20 to 30% too narrow, by our tests."], "structure": {"cell": {"a": 9.798, "b": 5.733, "c": 5.376}, "sites": [["Zn", "8b", 0.1721, 0.1616, 0], ["Ta", "4a", 0, 0.3298, 0.4902], ["N", "4a", 0, 0.3462, 0.8588], ["N", "8b", 0.1596, 0.1699, 0.3776]], "relaxed_in": "r²SCAN", "starting_structure": "a calculated one from the Materials Project"}, "values": {"host_band_gap_eV": 3.5, "p_type_limit_above_valence_band_eV": 1.23, "n_type_limit_below_conduction_band_eV": 0.26, "growth_for_these_limits": "the one that needs the least gas"}, "ground_state": {"method": "r²SCAN", "program": "our DFT code", "energy_above_hull_meV_per_atom": 0, "magnetic_order": "none"}, "notes_on_the_results": {"notes": ["Aligned by the mean electrostatic potential, HSE06's valence-band top lies 0.60 eV below r²SCAN's, and its conduction-band bottom 0.25 eV above r²SCAN's, whose gap is 2.65 eV with the supercell's settings. These values leave out spin–orbit coupling, which narrows the ground state's gap by 0.04 eV. HSE06 can make a gap this wide too narrow, and both limits too hopeful. In our tests the limits were up to 0.7 eV too hopeful in main-group oxides and nitrides, and the gaps fell shortest in salts, while those of titanates and a tantalate were about right. The chemical potentials are bounded by the crystal's competing phases, calculated in our DFT code with r²SCAN at 0 K, and by N₂ at 1000 K and 1 bar, with free energies from CODATA and the NIST-JANAF tables. Any lower form of its own formula is ignored.", "p-type limit: 1.23 eV, counted from the valence-band top into the gap. With the Fermi level there, Ta on Zn (3+) costs nothing. This is with chemical potentials, counted from the elements at 0 K, of 0.00 eV for Zn, −2.47 eV for Ta and −0.55 eV for N, in equilibrium with elemental Zn and solid Ta₃N₅ from the Materials Project. By these energies the crystal can't form from N₂ at 1000 K and 1 bar (−1.03 eV for N), so the growth that needs the least of that gas is taken, whether or not it is the best. For p-type doping it is usually the worst.", "In that growth, with the Fermi level at the valence-band top, the formation energies, in the order in which the donors would pin it, are −3.70 eV for Ta on Zn (3+), −1.72 eV for Ta on Zn (2+, spin 1/2), −0.98 eV for interstitial Zn (2+), −2.07 eV for interstitial Ta (5+), −1.24 eV for Zn on N (3+), −0.85 eV for interstitial Ta (4+, spin 1/2), −0.42 eV for the N vacancy (2+, spin 1/2), −0.60 eV for the N vacancy (3+), 0.13 eV for Zn on N (4+, spin 1/2), 0.36 eV for Ta on N (6+), 0.41 eV for Zn on N (5+), 0.49 eV for Ta on N (5+, spin 1/2), 1.16 eV for Ta on N (4+), 0.32 eV for the N vacancy (+), 0.65 eV for Zn on N (2+, spin 1/2), 1.40 eV for interstitial N (3+), 1.33 eV for interstitial N (2+, spin 1/2), 2.41 eV for Ta on N (3+, spin 1/2), 2.63 eV for N on Zn (3+), 1.70 eV for interstitial Zn (+, spin 1/2), 3.56 eV for N on Zn (2+, spin 1/2), 1.87 eV for interstitial N (+), 4.22 eV for Ta on N (2+), 2.70 eV for Zn on N (+), 8.52 eV for N on Ta (2+), 5.08 eV for N on Zn (+), 6.45 eV for Ta on N (+, spin 1/2) and 8.11 eV for N on Ta (+, spin 1/2). Where a defect costs more at a greater charge, by these energies it never takes that charge with the Fermi level in the gap. Ta on Zn (3+) has 4 N at 1.94 to 2.00 Å, where Zn had 4 N at 2.01 to 2.13 Å.", "n-type limit: 0.26 eV, counted from the conduction-band bottom into the gap. With the Fermi level there, Zn on Ta (3−) costs nothing. By HSE06's edges that is too near the edge to tell whether n-type doping is hindered. This is in the same growth.", "In that growth, with the Fermi level at the conduction-band bottom, the formation energies, in the order in which the acceptors would pin it, are −0.77 eV for Zn on Ta (3−), 0.17 eV for the Zn vacancy (2−), 0.39 eV for Zn on Ta (2−, spin 1/2), 1.72 eV for interstitial N (3−), 3.65 eV for the Ta vacancy (5−), 2.96 eV for the Ta vacancy (4−, spin 1/2), 2.38 eV for the N vacancy (3−), 2.06 eV for the N vacancy (2−, spin 1/2), 3.53 eV for N on Ta (3−, spin 1/2), 3.54 eV for N on Zn (3−), 2.38 eV for interstitial N (2−, spin 1/2), 4.82 eV for N on Ta (4−), 4.66 eV for Zn on N (3−), 3.40 eV for N on Ta (2−), 2.02 eV for interstitial N (−), 4.05 eV for N on Zn (2−, spin 1/2), 2.26 eV for the N vacancy (−), 4.54 eV for Zn on N (2−, spin 1/2), 10.36 eV for Ta on N (4−), 3.01 eV for the Zn vacancy (−, spin 1/2), 9.78 eV for Ta on N (3−, spin 1/2), 8.67 eV for Ta on N (2−), 4.50 eV for Zn on N (−), 4.66 eV for N on Ta (−, spin 1/2), 5.08 eV for N on Zn (−) and 8.80 eV for Ta on N (−, spin 1/2). Where a defect costs more at a greater charge, by these energies it never takes that charge with the Fermi level in the gap. Zn on Ta (3−) has 4 N at 1.95 to 2.13 Å, where Ta had 4 N at 1.91 to 1.99 Å.", "N on Ta (4+), N on Ta (3+), Ta on N (8+) and Ta on N (7+) are left out, since each doesn't hold that charge here, and takes electrons from the valence band or from distant atoms. N on Zn (5−), N on Zn (4−), N on Ta (6−) and N on Ta (5−) are left out, since each doesn't hold that charge here, and gives electrons to the conduction band or to distant atoms. Whether a defect holds a charge was tested only in PBEsol or r²SCAN, so a state that is left out might be held with the Fermi level between r²SCAN's band edge and HSE06's. A hole or an electron in a wide orbital that is made of a band's own states is taken to move with that band's edge from r²SCAN to HSE06. The formation energies above include that change, which is 1.19 eV for N on Ta (2+), 0.60 eV for N on Ta (+, spin 1/2), 0.60 eV for the Zn vacancy (−, spin 1/2) and 0.49 eV for N on Ta (4−)."]}, "run_times": {"this_property": ["Our DFT code, r²SCAN single point (12 atoms, 72 k-points): 10 s on 4 vCPUs (AMD EPYC).", "Our DFT code, HSE06 single point with band energies (12 atoms, 64 k-points, bands at 2 k-points): 38 s on 16 vCPUs (AMD EPYC).", "Our DFT code, r²SCAN single point with band energies (12 atoms, 126 k-points, bands at 4 k-points): 13 s on 4 vCPUs (AMD EPYC).", "Our DFT code, r²SCAN DFPT Γ-point phonons, permittivity and Born charges with their ground state (12 atoms, 90 k-points, further k-points of its own for the field's response): 39 s on 16 vCPUs (Intel Xeon).", "pydefect, finite-size charge corrections, 180 runs: 2 to 4 s each on 4 vCPUs, summing to 6.7 min.", "Its runs, timed or not, include those on the perfect crystal, and any on an element, but not those behind its hull of competing phases."]}}